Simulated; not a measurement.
{"formula": "Ba3ScB9O18", "space_group": "P6_3/m", "property": "point defect", "of": {"defect": "O vacancy", "site": ["O", "12i", 0.1199, 0.6116, 0.5785]}, "method": {"name": "r²SCAN supercell at one k-point, searched from several starting structures in PBEsol, corrected for its size, and set against HSE06's band edges", "program": "VASP 6.6.1, with our DFT code for the band edges and the permittivity, and pydefect 0.10.1 for the correction", "known_error": "Seven anion vacancies' levels were 0.6 eV from measured ones on average; formation energies were 0.5 eV off for Schottky and Frenkel pairs, nearly all in halides, and a like calculation of neutral oxygen vacancies was 0.8 eV off."}, "notes": ["Only the nearest neighbours are listed, so longer bonds may be left out.", "The remaining notes are on the crystal's structure and ground state.", "The gap in r²SCAN is typically 20 to 30% too narrow, by our tests."], "caution": "Some of these results are doubtful; see the notes after them.", "structure": {"cell": {"a": 7.165, "c": 16.418}, "sites": [["Ba", "2a", 0, 0, 0.25], ["Ba", "4f", "1/3", "2/3", 0.1268], ["Sc", "2b", 0, 0, 0], ["B", "6h", 0.4947, 0.115, 0.25], ["B", "12i", 0.1691, 0.4447, 0.5787], ["O", "6h", 0.0844, 0.4163, 0.25], ["O", "6h", 0.4564, 0.2894, 0.25], ["O", "12i", 0.012, 0.2413, 0.5781], ["O", "12i", 0.1199, 0.6116, 0.5785]], "relaxed_in": "r²SCAN", "starting_structure": "a calculated one from the Materials Project"}, "values": {"stable_charges": null, "transition_levels": null, "formation_energy_with_fermi_level_at_valence_band_top_eV": null, "formation_energy_with_fermi_level_in_mid_gap_eV": null}, "ground_state": {"method": "r²SCAN", "program": "our DFT code", "energy_above_hull_meV_per_atom": 1, "magnetic_order": "none"}, "notes_on_the_results": {"notes": ["By its imaginary polar vibration the perfect crystal would distort at 0 K, and these numbers are for the undistorted form.", "Charges from +2 to −2 were calculated, in a supercell of 186 atoms whose images lie 12.4 Å apart. There, at one mean-value k-point, away from Γ, VASP relaxed 16 defect structures with PBEsol, and then, with r²SCAN, the best at each charge that the defect held. A relaxation stops, often at its first step in the second functional, once it is predicted to gain under 4 meV more in the first or 8 meV in the second, and that gain is counted. One that runs out of steps may have up to 50 meV left. The size correction (after Kumagai and Oba) uses a static permittivity taken as 9 to 43 by axis. In our DFT code's perturbation theory with r²SCAN a polar vibration is imaginary, at 36i cm⁻¹, so the crystal has no static permittivity of its own, and that vibration is taken as real and very soft. Of three sites it is on the one that is lowest at a charge of +2, by 0.16 and 0.86 eV in PBEsol. Its other charges were started only there, and on another site its levels may differ. Of the four sites that O has, only three were calculated.", "The band edges are HSE06's, by our DFT code, 7.3 eV apart. Aligned by the mean electrostatic potential, HSE06's valence-band top lies 0.84 eV below r²SCAN's, and its conduction-band bottom 0.49 eV above r²SCAN's, whose gap is 6.00 eV with the supercell's settings. Unless it is said below, a deep level stays put while those edges move, so its depth changes by that edge's shift.", "The defect's levels aren't settled, since the perfect crystal itself gains by the distortion that the defect sets off.", "What follows is what came out all the same, and none of it is settled. Started from the distortion around one of the defect's states, the perfect supercell falls by 0.18 eV in PBEsol, and each state's energy may hold a gain of that kind. As the Fermi level rises through the gap, the defect's charge goes from +2 to 0, then −1, then −2. (+2/0) lies 3.07 eV above the valence-band top and 4.26 eV below the conduction-band bottom. It takes more than one electron at once (negative U), and there the charge +1 lies 0.79 eV higher. (0/−1) lies 5.54 eV above the valence-band top and 1.79 eV below the conduction-band bottom. (−1/−2) lies 5.98 eV above the valence-band top and 1.36 eV below the conduction-band bottom.", "At a charge of +2, one B atom nearby moves 1.2 Å away from the site, and then has 3 O at 1.31 to 1.47 Å. At a charge of 0, its 2 nearest B (at first 1.40 Å away) move about 0.25 Å inwards. At a charge of −1, with one unpaired electron and 51% of the atoms' spin on two B, its 2 nearest B (at first 1.40 Å away) move about 0.35 Å inwards. At a charge of −2, its 2 nearest B (at first 1.40 Å away) move by 0.2 to 0.5 Å inwards.", "Formation energy, not settled: 1.49 eV with the Fermi level in mid-gap (−4.65 eV at the valence-band top and −1.65 eV at the conduction-band bottom), under the conditions of growth that favour the defect most, with a chemical potential, counted from the element at 0 K, of −4.36 eV for O, in equilibrium with solid BaB₄O₇ from the Materials Project, solid Ba₂Sc₂(B₂O₅)(BO₃)₂ from the Materials Project, solid Ba₃Sc(BO₃)₃ from the Materials Project and solid BaB₆ from the Materials Project. Under the conditions that favour it least, it costs 3.26 eV more. Where the energy is below zero, the defect would form until it had moved the Fermi level. These energies put the crystal 1 meV per atom above its competing phases of other formulas, which is within the functional's error, so it is taken as level with them, which narrows the chemical potentials' range or fixes them.", "At a charge of −1 the defect can capture a hole from the valence-band top, which frees 5.54 eV. Its luminescence isn't settled, since its levels aren't, so these numbers are only for information. The atoms then move, by 12.0 amu^½ Å in mass-weighted distance, and give 1.18 eV to phonons, so the emission peaks at 4.37 eV. Of that relaxation, 0.39 eV is the correction for the cell's size, mostly for the ions' polarisation beyond it. The motion and its forces are only those within the cell. By the forces that set off that motion, the phonons' mean energy is 117 meV, and so the Huang–Rhys factor is 10. That makes the band 0.87 eV wide at half its height in the cold, and 0.88 eV at 300 K. The two states' parabolas cross 4.1 eV up, which is the classical barrier to capture without light. Any error in HSE06's gap passes into these energies."]}, "run_times": {"this_property": ["Our DFT code, r²SCAN single point (62 atoms, 32 k-points): 20 s on 16 vCPUs (AMD EPYC).", "Our DFT code, HSE06 single point with band energies (62 atoms, 18 k-points, bands at 2 k-points): 4.0 min on 32 vCPUs (AMD EPYC).", "Our DFT code, r²SCAN single point with band energies (62 atoms, 32 k-points, bands at 4 k-points): 19 s on 16 vCPUs (AMD EPYC).", "Our DFT code, r²SCAN DFPT Γ-point phonons, permittivity and Born charges with their ground state (62 atoms, 32 k-points, further k-points of its own for the field's response): 5.8 min on 16 vCPUs (AMD EPYC).", "pydefect, finite-size charge corrections, 17 runs: 3 to 5 s each on 4 vCPUs, summing to 58 s.", "Its runs, timed or not, include those on the perfect crystal, and any on an element, but not those behind its hull of competing phases."]}}